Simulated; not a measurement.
{"formula": "Rb2TeBr6", "space_group": "Fm-3m", "property": "relaxed structure and ground state", "method": {"name": "vdW-DF3-opt2", "program": "VASP 6.6.1", "in_general": "The crystal is relaxed with density functional theory in VASP, a plane-wave PAW code, using vdW-DF3-opt2, a nonlocal van der Waals functional, with spin. DFT starts from a learned potential's guess (PET-MAD or PET-OMat) where that lies near the starting structure, and from the starting structure too where the guess goes far. A few collinear magnetic orders are tried wherever a moment survives, and the relaxation keeps the starting symmetry unless such an order lowers it. All this is at 0 K, for perfectly ordered crystals, without zero-point energy, spin–orbit coupling or a Hubbard U. VASP gives the energies, forces and stresses, and our own optimiser moves the atoms and the cell, with the stress corrected for the finite cutoff."}, "values": {"volume_Å3_per_atom": 33.79, "density_g_per_cm3": 4.25, "formation_energy_eV_per_atom": -1.072, "band_gap_eV": 1.73, "least_direct_gap_eV": 2.06, "magnetic_order": "none"}, "structure": {"cell": {"a": 10.674}, "sites": [["Rb", "8c", 0.25, 0.25, 0.25], ["Te", "4a", 0, 0, 0], ["Br", "24e", 0.2548, 0, 0]], "relaxed_in": "vdW-DF3-opt2", "starting_structure": "a calculated one from the Materials Project", "before_relaxation": {"space_group": "Fm-3m", "cell": {"a": 11.128}, "sites": [["Rb", "8c", 0.25, 0.25, 0.25], ["Te", "4a", 0, 0, 0], ["Br", "24e", 0.2457, 0, 0]]}}, "notes_on_the_results": {"notes": ["Relaxed Rb₂TeBr₆: space group Fm-3m, 9 atoms in the primitive cell, 33.79 Å³ per atom, 4.25 g/cm³", "Neighbours: Rb has 12 Br at 3.77 Å [RbBr₁₂ cuboctahedron]. Te has 6 Br at 2.72 Å [TeBr₆ octahedron]. Br has 1 Te at 2.72 Å and 4 Rb at 3.77 Å.", "Formation energy: −1.072 eV per atom, from bcc Rb (space group Im-3m), trigonal Te (space group P3_121) and solid Br₂ (space group Cmce).", "Magnetism: no moments survive from a start with parallel spins.", "Band gap (vdW-DF3-opt2): 1.73 eV, indirect, from W to L. The least direct gap is 2.06 eV, at L."]}, "run_times": {"this_calculation": ["The learned potential PET-MAD, first guess at the structure, which DFT may not use (9 atoms): 13 s on 4 vCPUs (AMD EPYC).", "VASP, vdW-DF3-opt2 single point, 2 runs (9 atoms): 34 s (16 k-points, spin-polarised, light settings) and 36 s (4×4×4 k-mesh) on 16 vCPUs.", "The learned potential PET-OMat, finite-difference Hessian to precondition DFT's relaxation (9 atoms): 8 s on 4 vCPUs (AMD EPYC).", "VASP, vdW-DF3-opt2 relaxation (9 atoms, 16 k-points, 5 steps): 3.0 min on 16 vCPUs (AMD EPYC).", "VASP, vdW-DF3-opt2 single point with band energies (9 atoms, 3×3×3 k-mesh, bands at 33 k-points): 62 s on 16 vCPUs (AMD EPYC).", "Together these used 85 vCPU-minutes."]}}